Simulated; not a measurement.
{"formula": "Fe5ZnAl6", "space_group": "Cmmm", "property": "plasma frequency and Fermi velocity", "method": {"name": "r²SCAN", "program": "The DFT code and BoltzTraP2 26.3.1", "known_error": "In our tests on 28 metals, its plasma frequencies missed the measured ones by 13% in the median and were mostly too high, most of all in the magnets Fe and FeSn, at 1.7 and 2.6 times the measured."}, "notes": ["BoltzTraP2 interpolated the bands from 1567 irreducible k-points. The sums over the Fermi surface are at 300 K, without spin–orbit coupling. The plasma frequency is Drude's, unscreened. All electrons are taken to have one mean free path λ, which isn't calculated. Correlations that make electrons heavier are left out.", "These are the figures of the magnetic order that is given, and can change much with that order.", "The remaining notes are on the crystal's structure and ground state.", "r²SCAN puts the magnetic metals Cr, Fe and Co too low in energy beside many of their compounds, so one that has been made can seem unstable, most of all where that element is among its competing phases.", "r²SCAN can give a metal moments that are too large, or that the real one lacks, and can choose the wrong order."], "caution": "The crystal's structure or ground state is in some doubt; see the notes after the results.", "structure": {"cell": {"a": 3.727, "b": 11.262, "c": 7.398}, "sites": [["Fe", "2a", 0, 0, 0], ["Fe", "4i", 0, 0.3316, 0], ["Fe", "4j", 0, 0.3391, 0.5], ["Zn", "2d", 0, 0, 0.5], ["Al", "4l", 0, 0.5, 0.2405], ["Al", "8n", 0, 0.1687, 0.2517]], "relaxed_in": "r²SCAN", "starting_structure": "a calculated one from the Alexandria database"}, "values": {"plasma_frequency_eV": 2.46, "rms_fermi_velocity_1e5_m_per_s": 2.96, "resistivity_times_mean_free_path_1e-16_ohm_m2": 25.6, "lowest_plasma_frequency_eV": 2.24, "highest_plasma_frequency_eV": 2.61, "resistivity_times_mean_free_path_along_best_axis_1e-16_ohm_m2": 21.9, "resistivity_times_mean_free_path_along_worst_axis_1e-16_ohm_m2": 28.8, "spin_polarisation_of_current_percent": -45}, "ground_state": {"method": "r²SCAN", "program": "dft", "energy_above_hull_meV_per_atom": 43, "magnetic_order": "ferrimagnetic"}, "notes_on_the_results": {"notes": ["The plasma frequency is 2.61 eV along a, 2.52 along c and 2.24 along b, with a root mean square of 2.46.", "The resistivity times λ is 21.9 × 10⁻¹⁶ Ω m² along a, 27.2 along c and 28.8 along b, with a harmonic mean of 25.6.", "The mean plasma frequency is 1.30 eV for the majority spin and 2.10 eV for the minority spin, which add in squares. In these sums the two spins have 0.11 and 0.23 states per eV and atom, with root-mean-square velocities of 2.76 and 3.04 × 10⁵ m/s. With one relaxation time, the current's spin polarisation is 45%, in favour of the minority spin.", "The remaining notes are on the crystal's structure and ground state.", "The crystal's relaxation moved far from the starting structure.", "Against the structure on which the magnetic orders were first compared, the lowest one's relaxation strains the crystal by up to 2.8% and shifts atoms by up to 0.07 Å."]}, "run_times": {"this_property": ["r²SCAN single point with band energies, 9 runs (12 atoms, 600 k-points, spin-polarised): from 15 s (bands at 102 k-points) to 31 s (bands at 320 k-points) on 16 vCPUs (AMD EPYC), summing to 4.0 min.", "BoltzTraP2, band interpolation and Boltzmann transport, 4 runs (12 atoms, 13 bands): from 4 s (102 irreducible k-points) to 14 s (1,567 irreducible k-points) on 4 vCPUs (Intel Xeon), summing to 28 s.", "Together these used 65 vCPU-minutes."]}}